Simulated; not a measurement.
{"formula": "W3Te4Se2", "space_group": "P3m1", "property": "spin–orbit splittings at the band edges", "method": {"name": "r²SCAN with spin–orbit coupling", "program": "dft", "known_error": "In our tests on 11 semiconductors with no atom heavier than tellurium, r²SCAN's split-off energies were typically 5% under the measured ones (in Carrier and Wei, arXiv:cond-mat/0403409), while its gaps are usually too narrow, and its spin splittings have had only one test against measurement (Sakano et al., arXiv:1205.3005)."}, "notes": ["The bands, and so the gap, were made self-consistent with spin–orbit coupling, with no atom moved.", "The remaining notes are on the crystal's structure and ground state.", "The ground state's two gaps alone don't show whether spin–orbit coupling has inverted the bands.", "With spin–orbit coupling a gap in r²SCAN+rVV10 is usually too narrow, unless the bands are inverted, so it needn't be nearer the real one than the gap without."], "caution": "Some of these results are doubtful; see the notes after them.", "values": {"r²SCAN_gap_without_the_coupling_eV": 0.42, "r²SCAN_gap_with_the_coupling_eV": 0.2, "valence_top_at": "H", "conduction_bottom_at": "H", "valence_spin_splitting_meV": 14, "conduction_spin_splitting_meV": 18}, "structure": {"cell": {"a": 3.451, "c": 21.485}, "sites": [["W", "1a", 0, 0, 0], ["W", "1a", 0, 0, 0.348], ["W", "1b", "1/3", "2/3", 0.6652], ["Te", "1a", 0, 0, 0.5798], ["Te", "1a", 0, 0, 0.7506], ["Te", "1b", "1/3", "2/3", 0.0853], ["Te", "1b", "1/3", "2/3", 0.9146], ["Se", "1b", "1/3", "2/3", 0.2729], ["Se", "1b", "1/3", "2/3", 0.4232]], "relaxed_in": "r²SCAN+rVV10", "starting_structure": "a calculated one from the Alexandria database"}, "ground_state": {"method": "r²SCAN+rVV10", "program": "dft", "energy_above_hull_meV_per_atom": 61, "magnetic_order": "none"}, "notes_on_the_results": {"notes": ["In so narrow a gap the coupling may have inverted the bands, which this calculation doesn't check.", "Without the coupling, neither edge is a threefold level that lies clear of the other bands, so no split-off energy is given.", "Spins at the valence edge: the band's two branches lie 14 meV apart, with their spins along [0 0 1]. The edge is a valley away from the k-points at which time reversal makes them meet, so it has no linear coefficient. Of such points the band comes nearest to the edge at A, 300 meV lower, near which its branches part by 2αk, with α of 0.06 eV Å across [0 0 1] and next to nothing along it.", "Spins at the conduction edge: the band's two branches lie 18 meV apart, with their spins along [0 0 1]. The edge is a valley away from the k-points at which time reversal makes them meet, so it has no linear coefficient.", "The remaining notes are on the crystal's structure and ground state.", "In r²SCAN+rVV10, a gap as narrow as this crystal's is often half the real one, or less."]}, "run_times": {"this_property": ["r²SCAN single point, 2 runs (9 atoms): 16 s (225 k-points) and 19 s (98 k-points) on 4 vCPUs (AMD EPYC).", "r²SCAN single point with band energies, 2 runs (9 atoms, 144 k-points): 26 s (bands at 10 k-points) and 34 s (bands at 78 k-points) on 4 vCPUs (AMD EPYC).", "r²SCAN+SOC single point with band energies (9 atoms, 144 k-points, with a search for the band edges over many further k-points): 50 s on 16 vCPUs (AMD EPYC).", "Together these used 20 vCPU-minutes."]}}